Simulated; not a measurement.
{"formula": "ZnSnO3", "space_group": "R-3", "property": "point defect", "of": {"defect": "Sn on Zn's site"}, "method": {"name": "DD-RSH-CAM supercell at one k-point, with the atoms held where r²SCAN left them after a search in PBEsol, and corrected for its size", "program": "VASP 6.6.1, with our DFT code for the band gap and the permittivities, and pydefect 0.10.1 for the correction", "known_error": "This sort of defect wasn't checked systematically, but donors' levels deeper than 0.1 eV were 0.4 eV from measured ones on average, and anion vacancies' 0.2 eV."}, "notes": ["Charges from +2 to 0 were calculated, in a supercell of 80 atoms whose images lie 10.6 Å apart. There, at one mean-value k-point, away from Γ, VASP relaxed ten defect structures with PBEsol, and then, with r²SCAN, the best at each charge that the defect held. A relaxation stops, often at its first step in the second functional, once it is predicted to gain under 4 meV more in the first or 8 meV in the second, and that gain is counted. One that runs out of steps may have up to 50 meV left. The size correction (after Kumagai and Oba) uses a static permittivity of 11.8 to 17.7 by axis.", "Only the nearest neighbours are listed, so longer bonds may be left out.", "The remaining notes are on the crystal's structure and ground state.", "A real form can lie above another if it is made at high pressure or temperature. DFT can also misrank two forms, as r²SCAN puts rutile above anatase, and hcp Co above bcc.", "The gap of an oxide of Zn, Cd, In or tetravalent Sn in r²SCAN is often half the real one."], "caution": "Some of these results are doubtful; see the notes after them.", "values": {"host_band_gap_eV": 4.64, "stable_charges": [2, 1, 0], "further_charges_may_be_stable": true, "transition_levels": [{"charges": "+2/+1", "above_valence_band_eV": 4.57, "below_conduction_band_eV": 0.07, "kind": "shallow donor"}, {"charges": "+1/0", "above_valence_band_eV": 4.62, "below_conduction_band_eV": 0.02, "kind": "shallow donor"}]}, "structure": {"cell": {"a": 5.3, "c": 14.058}, "sites": [["Zn", "6c", 0, 0, 0.1351], ["Sn", "6c", 0, 0, 0.3503], ["O", "18f", 0.0074, 0.3061, 0.2519]], "relaxed_in": "r²SCAN", "starting_structure": "a calculated one from the Materials Project"}, "ground_state": {"method": "r²SCAN", "program": "our DFT code", "energy_above_hull_meV_per_atom": 55, "magnetic_order": "none"}, "notes_on_the_results": {"notes": ["VASP then ran DD-RSH-CAM on two of the defect's structures and on the perfect cell, with the atoms held. Those are the states that were stable in r²SCAN or might become so, and the hybrid hasn't tested any other charge. The valence-band top is the perfect cell's highest level, moved by r²SCAN's step from its k-point to the true top, and the gap of 4.6 eV is DD-RSH-CAM's by our DFT code. These values leave out spin–orbit coupling, which hardly changes the ground state's gap. DD-RSH-CAM's share of exact exchange falls from 100% at short range to 24% at long range, which is the inverse of the crystal's electronic permittivity, and is half way between at 0.3 Å.", "As the Fermi level rises through the gap, the defect's charge goes from +2 to +1, then 0. (+2/+1) is shallow: no deeper state of its electron was found, and a hydrogen-like model with a calculated band mass of 0.23 free-electron masses binds it by roughly 0.068 eV. (+1/0) is shallow: no deeper state of its electron was found, and a hydrogen-like model with a calculated band mass of 0.23 free-electron masses binds it by roughly 0.017 eV. No negative state was found to be stable in the gap.", "Counting from the valence-band top, the study from r²SCAN's energies, in HSE06's gap of 3.4 eV, has (+2/+1) shallow, about 0.068 eV from the conduction-band bottom by a hydrogen-like model; (+1/0) shallow, about 0.017 eV from the conduction-band bottom by a hydrogen-like model.", "At a charge of +2, it has 6 O at 2.03 to 2.14 Å, where Zn had 6 O at 2.03 to 2.29 Å.", "No run was made at a negative charge, since the search stops where PBEsol shows no level of the defect's own for more electrons, so such a state isn't ruled out.", "A shallow level's depth isn't the hybrid's own, since the model takes its mass and permittivity from the study in r²SCAN. In our tests on nine oxides of Zn, Cd or main-group metals, DD-RSH-CAM's gap was always wider than the measured one, by 0.7 eV on average. So this gap may be too wide, and levels may lie nearer one edge or both than is given.", "The remaining notes are on the crystal's structure and ground state.", "Another structure of this formula, one from the Materials Project in space group R3c, lies 23 meV per atom below the crystal."]}, "run_times": {"this_property": ["Our DFT code, r²SCAN DFPT permittivity and Born charges with their ground state (10 atoms, 5×5×5 k-mesh, further k-points of its own for the field's response): 15 s on 16 vCPUs (AMD EPYC).", "Our DFT code, RPA@r²SCAN dielectric matrix at one q-point with its ground state (10 atoms, 4 k-points, 1,023 empty bands, 150 eV screening cutoff): 9 s on 16 vCPUs (AMD EPYC).", "Our DFT code, DD-RSH-CAM single point (10 atoms, 98 k-points): 36 s on 16 vCPUs (AMD EPYC).", "Our DFT code, DD-RSH-CAM's screened stand-in single point with band energies (10 atoms, 98 k-points, bands at 1 k-point): 33 s on 16 vCPUs (AMD EPYC).", "Our DFT code, r²SCAN single point (10 atoms, 98 k-points): 5 s on 4 vCPUs (AMD EPYC).", "Our DFT code, HSE06 single point with band energies (10 atoms, 98 k-points, bands at 1 k-point): 27 s on 16 vCPUs (AMD EPYC).", "Our DFT code, r²SCAN single point with band energies (10 atoms, 196 k-points, bands at 4 k-points): 8 s on 4 vCPUs (AMD EPYC).", "Our DFT code, r²SCAN DFPT Γ-point phonons, permittivity and Born charges with their ground state (10 atoms, 5×5×5 k-mesh, further k-points of its own for the field's response): 19 s on 16 vCPUs (AMD EPYC).", "pydefect, finite-size charge corrections, 12 runs: 2 to 3 s each on 4 vCPUs, summing to 28 s.", "Its runs, timed or not, include those on the perfect crystal, and the semilocal search for the defect's structures."]}}